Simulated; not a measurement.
{"formula": "GdGa6", "space_group": "P4/nbm", "property": "pair of antisites", "of": {"defect": "Ga and Gd on each other's sites", "charge": 0}, "method": {"name": "r²SCAN supercell, relaxed in a fixed cell", "program": "dft", "known_error": "It wasn't checked against measurement; in our tests larger cells changed it by up to 0.52 eV, and may change it by more where the two atoms aren't neighbours or leave their sites."}, "notes": ["An element's sites are numbered in the order in which the structure lists them.", "The remaining notes are on the crystal's structure and ground state.", "r²SCAN can choose the wrong magnetic order in a metal."], "values": {"energy_to_exchange_two_nearby_atoms_eV": null}, "structure": {"origin_choice": 2, "cell": {"a": 5.948, "c": 7.541}, "sites": [["Gd", "2c", 0.75, 0.25, 0], ["Ga", "4g", 0.25, 0.25, 0.1612], ["Ga", "8m", 0.0591, 0.9409, 0.3488]], "relaxed_in": "r²SCAN", "starting_structure": "a calculated one from the Materials Project"}, "ground_state": {"method": "r²SCAN", "program": "dft", "energy_above_hull_meV_per_atom": 0, "magnetic_order": "antiferromagnetic"}, "notes_on_the_results": {"notes": ["Its energy isn't settled. Of the 21 atoms over 5.2 Å away, it moves 2 by more than the 0.5 Å that is allowed. The largest such move is Ga's 0.51 Å, so the supercell may be too small for it, or the crystal unstable. In a supercell of 56 atoms that repeats every 11.3 Å, the calculation gave 1.58 eV for the exchange of Ga2–Gd (3.08 Å). The swap is set against the supercell relaxed without it, which lies 0.14 eV under the undistorted crystal. A lone swap's energy in this crystal may be very different, so nothing here counts as a value. A learned potential (PET-OMat) gave DFT its first guess."]}, "run_times": {"this_property": ["The learned potential PET-OMat, relaxations of a supercell with an antisite pair (56 atoms, 2 defect positions): 96 s on 16 vCPUs (AMD EPYC).", "r²SCAN relaxation in a fixed cell, 3 runs (56 atoms, 16 k-points, spin-polarised): from 3.2 min (7 steps) to 5.3 min (8 steps) on 16 vCPUs (Intel Xeon), summing to 12 min.", "r²SCAN single point, 5 runs (spin-polarised): from 33 s (14 atoms, 500 k-points) to 8.8 min (56 atoms, 5×5×5 k-mesh) on 16 vCPUs (Intel Xeon), summing to 20 min.", "r²SCAN single point (14 atoms, 64 k-points, spin-polarised): 35 s on 4 vCPUs (Intel Xeon).", "Together these used 9.1 vCPU-hours.", "Its runs, timed or not, include those on the perfect crystal."]}}